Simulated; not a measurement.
{"formula": "Mg3Cu4Ge4", "space_group": "Immm", "property": "Bader charges", "method": {"name": "r²SCAN, with Bader's analysis of the density", "program": "our DFT code", "known_error": "In our tests on over 100 crystals, our DFT code's and VASP's mean charges of an element differed by 0.01 e in the median, and by about 0.3 e at most, in perchlorates, where our DFT code's match a calculation with all the electrons."}, "notes": ["Sites are numbered by element in the order of the structure's list, and are given only where an element's atoms differ by 0.05 e or more.", "A Bader charge is not an oxidation state: in a salt it's usually smaller, and in an alloy it also counts how the atoms share the space.", "Our own script averages the atoms' charges, and gives any maximum of the density on a bond between two like atoms of a non-metal or metalloid to those atoms.", "Electrons between the atoms, as in an electride, count as an atom's unless the density has a maximum there."], "values": {"mean_charges_e": {"Mg": 1.63, "Cu": -0.25, "Ge": -0.97}, "charges_of_unlike_sites_e": {"Ge1": -1.25, "Ge2": -0.69}, "mean_basin_volumes_Å3": {"Mg": 6.3, "Cu": 15.2, "Ge": 24.0}}, "structure": {"cell": {"a": 4.016, "b": 6.726, "c": 12.995}, "sites": [["Mg", "2a", 0, 0, 0], ["Mg", "4j", 0.5, 0, 0.3755], ["Cu", "8l", 0, 0.3082, 0.3237], ["Ge", "4h", 0, 0.1891, 0.5], ["Ge", "4i", 0, 0, 0.2218]], "relaxed_in": "r²SCAN", "starting_structure": "a calculated one from the Alexandria database"}, "ground_state": {"method": "r²SCAN", "program": "our DFT code", "energy_above_hull_meV_per_atom": 58, "magnetic_order": "none"}, "run_times": {"this_property": ["Our DFT code, r²SCAN single point with Bader charges (11 atoms, 480 k-points): 42 s on 4 vCPUs (AMD EPYC)."]}}